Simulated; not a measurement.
{"formula": "Ba3Sn2O7", "space_group": "I4/mmm", "property": "point defect", "of": {"defect": "Mn on Sn's site"}, "method": {"name": "r²SCAN supercell at one k-point, searched from several starting structures in PBEsol, corrected for its size, and set against HSE06's band edges", "program": "VASP 6.6.1, with our DFT code for the band edges and the permittivity, and pydefect 0.10.1 for the correction", "known_error": "Twenty-nine levels of Ti to Cu, nearly all in tetrahedral semiconductors, were 0.2 eV from measured ones on average, but both in gaps of over 3.5 eV were 0.8 too high; formation energies were 0.5 eV off for Schottky and Frenkel pairs, nearly all in halides, and a like calculation of neutral oxygen vacancies was 0.8 eV off."}, "notes": ["Charges from +3 to −1 were calculated, in a supercell of 108 atoms whose images lie 12.4 Å apart. There, at one mean-value k-point, away from Γ, VASP relaxed 29 defect structures with PBEsol, and then, with r²SCAN, the best at each charge that the defect held. A relaxation stops, often at its first step in the second functional, once it is predicted to gain under 4 meV more in the first or 8 meV in the second, and that gain is counted. One that runs out of steps may have up to 50 meV left. The size correction (after Kumagai and Oba) uses a static permittivity of 14.0 to 18.8 by axis.", "Only the nearest neighbours are listed, so longer bonds may be left out.", "The remaining notes are on the crystal's structure and ground state.", "The gap in r²SCAN is typically 20 to 30% too narrow, by our tests."], "caution": "Some of these results are doubtful; see the notes after them.", "values": {"stable_charges": null, "transition_levels": null, "formation_energy_with_fermi_level_at_valence_band_top_eV": null, "formation_energy_with_fermi_level_in_mid_gap_eV": null}, "structure": {"cell": {"a": 4.148, "c": 21.564}, "sites": [["Ba", "2a", 0, 0, 0], ["Ba", "4e", 0, 0, 0.1853], ["Sn", "4e", 0, 0, 0.4038], ["O", "2b", 0, 0, 0.5], ["O", "4e", 0, 0, 0.3084], ["O", "8g", 0, 0.5, 0.0952]], "relaxed_in": "r²SCAN", "starting_structure": "a calculated one from the Open Quantum Materials Database"}, "ground_state": {"method": "r²SCAN", "program": "our DFT code", "energy_above_hull_meV_per_atom": 0, "magnetic_order": "none"}, "notes_on_the_results": {"notes": ["The band edges are HSE06's, by our DFT code, 3.5 eV apart. Aligned by the mean electrostatic potential, HSE06's valence-band top lies 0.83 eV below r²SCAN's, and its conduction-band bottom 0.12 eV above r²SCAN's, whose gap is 2.59 eV with the supercell's settings. These values leave out spin–orbit coupling, which hardly changes the ground state's gap. Unless it is said below, a deep level stays put while those edges move, so its depth changes by that edge's shift.", "The defect's levels aren't settled, since at a charge of +3 and 0 a run didn't finish or didn't settle.", "The study goes on without counting those runs of the defect, so none of the numbers below is settled. As the Fermi level rises through the gap, the defect's charge goes from +2 to +1, then 0, then −1. (+2/+1) lies 0.56 eV above the valence-band top and 2.98 eV below the conduction-band bottom. (+1/0) lies 0.83 eV above the valence-band top and 2.71 eV below the conduction-band bottom. (0/−1) lies 2.77 eV above the valence-band top and 0.77 eV below the conduction-band bottom. But one of the defect's orbitals is on the border between those that move with their band edge and those that don't, which leaves its level (+2/+1) unsettled.", "At a charge of +2, with three unpaired electrons and 61% of the atoms' spin on one Mn, it has 6 O at 1.85 to 2.02 Å, where Sn had 6 O at 2.07 Å. At a charge of +1, with four unpaired electrons and 73% of the atoms' spin on one Mn, it has 6 O at 1.88 to 2.00 Å, where Sn had 6 O at 2.07 Å. At a charge of 0, with three unpaired electrons and 96% of the atoms' spin on one Mn, it has 6 O at 1.88 to 2.02 Å, where Sn had 6 O at 2.07 Å. At a charge of −1, with four unpaired electrons and 94% of the atoms' spin on one Mn, it has 6 O at 1.91 to 2.10 Å, where Sn had 6 O at 2.07 Å.", "Formation energy, not settled: 0.58 eV with the Fermi level in mid-gap (−0.81 eV at the valence-band top and −0.19 eV at the conduction-band bottom), under the conditions of growth that favour the defect most, with chemical potentials, counted from the elements at 0 K, of −1.26 eV for Mn and −0.46 eV for Sn, in equilibrium with solid Ba₂SnO₄ from the Materials Project and solid Ba₆Mn₅O₁₆ from the Materials Project. Where the energy is below zero, the defect would form until it had moved the Fermi level.", "At a charge of +1 the defect can capture an electron from the conduction-band bottom, which frees 2.71 eV. Its luminescence isn't settled, since its levels aren't, so these numbers are only for information. The atoms then move, by 1.7 amu^½ Å in mass-weighted distance, and give 0.49 eV to phonons, so the emission peaks at 2.22 eV. Of that relaxation, 0.28 eV is the correction for the cell's size, mostly for the ions' polarisation beyond it. The motion and its forces are only those within the cell. By the forces that set off that motion, the phonons' mean energy is 55 meV, and so the Huang–Rhys factor is 8.9. That makes the band 0.39 eV wide at half its height in the cold, and 0.43 eV at 300 K. The two states' parabolas cross 2.5 eV up, which is the classical barrier to capture without light. Any error in HSE06's gap passes into these energies.", "At a charge of +3, +1 and 0 at least one starting structure didn't settle, or rearranged the whole cell, and is left out. Where Mn has a partly filled d or f shell, its levels are less sure, since r²SCAN misplaces such a shell. The spin isn't settled, since with two unpaired electrons the charge of +1 lies only about 0.08 eV higher than with four. At a charge of +3 a state with two unpaired electrons lay lowest in PBEsol, but had some of its charge in a band. So the one that was kept, with no unpaired electrons, may be an excited state, and that charge more stable than it seems."]}, "run_times": {"this_property": ["Our DFT code, r²SCAN single point (12 atoms, 64 k-points): 6 s on 4 vCPUs (Intel Xeon 6975P-C).", "Our DFT code, HSE06 single point with band energies (12 atoms, 64 k-points, bands at 1 k-point): 16 min on 16 vCPUs (Intel Xeon).", "Our DFT code, r²SCAN single point with band energies (12 atoms, 147 k-points, bands at 4 k-points): 6 s on 4 vCPUs (AMD EPYC).", "Our DFT code, r²SCAN DFPT Γ-point phonons, permittivity and Born charges with their ground state (12 atoms, 100 k-points, further k-points of its own for the field's response): 27 s on 16 vCPUs (AMD EPYC).", "pydefect, finite-size charge corrections, 29 runs: 2 to 3 s each on 4 vCPUs, summing to 69 s.", "Its runs, timed or not, include those on the perfect crystal, and any on an element, but not those behind its hull of competing phases."]}}